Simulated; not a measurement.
{"formula": "Zr2Mn2C3", "space_group": "C2/m", "property": "electric field gradients and quadrupole couplings", "method": {"name": "r²SCAN", "program": "dft", "known_error": "In our tests on 74 crystals, none a known magnet or with a U, 83 quadrupole couplings lay typically 10% from the measured ones, but small ones can be far off, and in four salts with nearly degenerate d orbitals Fe's Mössbauer splittings were mostly 1.6 to 3 times too large."}, "notes": ["The gradients are for atoms at rest. Vzz is the tensor's principal value of largest size. A coupling is the size of eQVzz/h, for the isotope's tabulated quadrupole moment Q (Stone, IAEA, INDC(NDS)-0833, 2021). A site's number counts its element's sites in the structure's order.", "The gradients are those of the magnetic state, whose order, uneven filling of the orbitals or slight distortion can give a site a gradient or an asymmetry that the structure's symmetry forbids. Where it makes a site's atoms differ, the largest is given. An NQR line leaves out the hyperfine field of that order, which would split it.", "The remaining notes are on the crystal's structure and ground state.", "r²SCAN can give a metal moments that are too large, or that the real one lacks, and can choose the wrong order."], "caution": "Some of these results are doubtful; see the notes after them.", "values": {"sites": {"Zr": {"Vzz_1e21_V_per_m2": 8.05, "asymmetry": 0.17, "isotope": "91Zr", "quadrupole_coupling_size_MHz": 34.3, "highest_NQR_line_MHz": 10.2}, "Mn": {"Vzz_1e21_V_per_m2": -5.6, "asymmetry": 0.25, "Vzz_axis": "towards a neighbouring C", "isotope": "55Mn", "quadrupole_coupling_size_MHz": 44.7, "highest_NQR_line_MHz": 13.2}, "C1": {"Vzz_1e21_V_per_m2": -0.32, "asymmetry": 0.8}, "C2": {"Vzz_1e21_V_per_m2": -0.78, "asymmetry": 0.46}}}, "structure": {"cell": {"a": 10.776, "b": 3.199, "c": 5.244, "beta": 108.25}, "sites": [["Zr", "4i", 0.3863, 0, 0.157], ["Mn", "4i", 0.1484, 0, 0.3417], ["C", "2a", 0, 0, 0], ["C", "4i", 0.2462, 0, 0.7353]], "relaxed_in": "r²SCAN", "starting_structure": "a guess, made by putting other elements into a known structure and scaling its cell"}, "ground_state": {"method": "r²SCAN", "program": "dft", "energy_above_hull_meV_per_atom": 64, "magnetic_order": "antiferromagnetic"}, "notes_on_the_results": {"notes": ["By Löwdin's projections, Mn's d orbitals hold 5.57 electrons, and dxy + dx²−y² − (dxz + dyz)/2 − dz² is +0.05, with z along the axis of Vzz. These counts move charge from anions to cations, so they compare only between sites with like neighbours, and to about 0.03 electron. A positive imbalance makes Vzz more positive, but uneven p orbitals, which aren't counted, often outweigh it.", "At Zr, C1 and C2, a coarser mesh of k-points may change the gradient by up to a quarter, or by 0.04 × 10²¹ V/m² where it is small.", "The remaining notes are on the crystal's structure and ground state.", "In its magnetic order, a distortion strains the crystal by up to 0.6% and shifts atoms by up to 0.05 Å, which is averaged out in the structure that is given."]}, "run_times": {"this_property": ["r²SCAN single point with electric field gradients, 2 runs (14 atoms, spin-polarised): 43 s (560 k-points) and 97 s (1,120 k-points) on 16 vCPUs (AMD EPYC).", "r²SCAN single point (14 atoms, 560 k-points, spin-polarised): 64 s on 16 vCPUs (AMD EPYC).", "Together these used 54 vCPU-minutes."]}}